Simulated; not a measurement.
{"formula": "Ba6Ge25", "space_group": "P4_132", "property": "a calculation that gave no result", "of": "relaxed structure and ground state", "method": {"name": "rVV10", "program": "VASP 6.6.1", "in_general": "The crystal is relaxed with density functional theory in VASP, a plane-wave PAW code, using rVV10, a nonlocal van der Waals functional, with spin. DFT starts from a learned potential's guess (PET-MAD or PET-OMat) where that lies near the starting structure, and from the starting structure too where the guess goes far. A few collinear magnetic orders are tried wherever a moment survives, and the relaxation keeps the starting symmetry unless such an order lowers it. All this is at 0 K, for perfectly ordered crystals, without zero-point energy, spin–orbit coupling or a Hubbard U. VASP gives the energies, forces and stresses, and our own optimiser moves the atoms and the cell, with the stress corrected for the finite cutoff."}, "notes": ["Its times may leave out other runs that it had begun."], "structure": {"relaxed_in": null, "starting_structure": "a measured one from the Crystallography Open Database", "before_relaxation": {"space_group": "P4_132", "cell": {"a": 14.556}, "sites": [["Ba", "4a", 0.375, 0.375, 0.375], ["Ba", "8c", 0.0607, 0.0607, 0.0607], ["Ba", "12d", 0.125, 0.1887, 0.4387], ["Ge", "8c", 0.2182, 0.2182, 0.2182], ["Ge", "8c", 0.8249, 0.8249, 0.8249], ["Ge", "12d", 0.125, 0.8309, 0.0809], ["Ge", "24e", 0.0001, 0.2962, 0.0429], ["Ge", "24e", 0.0101, 0.3767, 0.3147], ["Ge", "24e", 0.0834, 0.5847, 0.6468]]}}, "notes_on_the_results": {"notes": ["It was stopped before it finished."]}, "run_times": {"this_calculation": ["The learned potential PET-MAD, first guess at the structure, which DFT may not use (124 atoms): 21 s on 4 vCPUs (AMD EPYC).", "VASP, rVV10 single point (124 atoms, 4 k-points, spin-polarised, light settings): 50 min on 32 vCPUs (AMD EPYC).", "The learned potential PET-OMat, finite-difference Hessian to precondition DFT's relaxation (124 atoms): 12 s on 4 vCPUs (Intel Xeon).", "VASP, rVV10 relaxation, unfinished (124 atoms, 2×2×2 k-mesh): 10 h on 32 vCPUs (AMD EPYC).", "Together these used 347 vCPU-hours."]}}